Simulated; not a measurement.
{"formula": "LiCaSbCl6", "space_group": "P-31c", "property": "Bader charges", "method": {"name": "r²SCAN+rVV10, with Bader's analysis of the density", "program": "our DFT code", "known_error": "In our tests on over 100 crystals, our DFT code's and VASP's mean charges of an element differed by 0.01 e in the median, and by about 0.3 e at most, in perchlorates, where our DFT code's match a calculation with all the electrons."}, "notes": ["A Bader charge is not an oxidation state: in a salt it's usually smaller, and in an alloy it also counts how the atoms share the space.", "Our own script averages the atoms' charges, and gives any maximum of the density on a bond between two like atoms of a non-metal or metalloid to those atoms.", "The values leave out spin–orbit coupling.", "The remaining notes are on the crystal's structure and ground state.", "The gap of a halide in r²SCAN+rVV10 is typically 25 to 35% too narrow, by our tests.", "With spin–orbit coupling a gap in r²SCAN+rVV10 is usually too narrow, so it needn't be nearer the real one than the gap without."], "structure": {"cell": {"a": 6.591, "c": 11.807}, "sites": [["Li", "2c", "1/3", "2/3", 0.25], ["Ca", "2d", "2/3", "1/3", 0.25], ["Sb", "2b", 0, 0, 0], ["Cl", "12i", 0.0193, 0.3463, 0.1249]], "relaxed_in": "r²SCAN+rVV10", "starting_structure": "a calculated one from the Alexandria database"}, "values": {"mean_charges_e": {"Li": 0.91, "Ca": 1.6, "Sb": 1.75, "Cl": -0.71}, "mean_basin_volumes_Å3": {"Li": 3.7, "Ca": 13.1, "Sb": 18.6, "Cl": 31.1}}, "ground_state": {"method": "r²SCAN+rVV10", "program": "our DFT code", "energy_above_hull_meV_per_atom": 55, "magnetic_order": "none"}, "run_times": {"this_property": ["Our DFT code, r²SCAN+rVV10 single point with Bader charges (18 atoms, 144 k-points): 20 s on 16 vCPUs (Intel Xeon)."]}}